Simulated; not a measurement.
{"formula": "PtAs2", "space_group": "Pa-3", "property": "the elastic constants, and the bulk, shear and Young's moduli", "method": {"name": "small strains, starting from the crystal as relaxed in optB88-vdW", "program": "VASP 6.6.1", "run_in": "optB88-vdW", "as_run": ["VASP strained the relaxed crystal, in optB88-vdW."], "in_general": "The cell is strained slightly along each independent direction, its atoms are relaxed, and the elastic constants are read from the stresses, in the ground state's own method and magnetic order. The moduli are Hill's means for a dense polycrystal at 0 K. They say how a perfect crystal gives at first, and nothing of when it yields or breaks. Our DFT code, VASP or ABINIT gives the forces and stresses, and our own scripts fit the constants to them. Outside our DFT code they also relax the atoms, and they correct VASP's stress for its cutoff."}, "notes": ["VASP strained the relaxed crystal, in optB88-vdW."], "structure": {"cell": {"a": 6.071}, "sites": [["Pt", "4a", 0, 0, 0], ["As", "8c", 0.3836, 0.3836, 0.3836]], "relaxed_in": "optB88-vdW", "starting_structure": "a measured one from the Crystallography Open Database"}, "values": {"bulk_modulus_in_GPa": 133, "shear_modulus_in_GPa": 83, "Young's_modulus_in_GPa": 205}, "notes_on_the_results": {"notes": ["Elastic constants in GPa (atoms relaxed under strains of about 1%): C₁₁ = 285, C₁₂ = 57.3, C₄₄ = 66.4.", "A polycrystal, by Hill's mean: bulk modulus 133 GPa, shear modulus 82.6 GPa, Young's modulus 205 GPa, Poisson's ratio 0.24."]}, "run_times": {"this_calculation": ["The learned potential PET-OMat, finite-difference Hessian to precondition DFT's relaxation, 2 runs (12 atoms): 10 to 12 s each on 4 vCPUs (AMD EPYC).", "VASP, optB88-vdW relaxation in a fixed cell for the elastic constants, 2 runs (12 atoms, 10×10×10 k-mesh, 3 steps): 33 to 34 min each on 16 vCPUs (AMD EPYC).", "Together these used 18 vCPU-hours."]}}